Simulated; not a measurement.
{"formula": "Mn4FeZnN2", "space_group": "P-6m2", "property": "orbital make-up of the electronic states", "method": {"name": "r²SCAN, with Löwdin's projections of the states", "program": "our DFT code", "known_error": "In our tests on 61 crystals, our DFT code and VASP agreed within 0.05 eV on a centre and 1 point on a share nine times in ten, but another choice of orbitals often changes a share by 10 to 60% of itself, and typically moves a centre by 0.1 eV, or by 0.3 for an early metal's d and 0.7 for a metal's p."}, "notes": ["Our DFT code projects the states on free atoms' orbitals, made orthogonal by Löwdin's method, and our own script averages over energy, so counts and shares are approximate.", "A shell's centre is the mean energy of the middle 80% of its filled states, over all its element's atoms, and its marks are the means around their 10% and 90% points. Its count includes its share of the bonds, so a formally empty shell has one too.", "What a shell has below the lowest energy that is counted, as in the 2s bands of N, O and F, is left out, so its count can be short.", "In our tests against measurement (in arXiv:1505.05245 and arXiv:2007.11150), r²SCAN put the d states of Zn and Cd 1.6 to 3.2 eV too high.", "Energies are from the Fermi level, and states are counted down to −12 eV, or −17 for Zn 3d. A shell may have gaps between its marks, so its centre is a mean and needn't be a level. Weight in a distant band can pull a mark far out, and the centre too.", "Densities of states are of both spins, and are converged to about 5%, except beside narrow peaks and in dips. Those at the Fermi level are averaged over about 0.1 eV, so beside a steep edge they take in its tail.", "The rest of the states lies in shells that aren't named, such as most elements' outer s, or in no orbital, as between the atoms. Most metals' empty p shells aren't projected on, so their neighbours' counts and shares take in part of that weight.", "The remaining notes are on the crystal's structure and ground state.", "r²SCAN can give a metal moments that are too large, or that the real one lacks, and can choose the wrong order.", "r²SCAN's large moments on Mn made several metals' volumes over 5% too large in our tests.", "r²SCAN puts the magnetic metals Cr, Fe and Co too low in energy beside many of their compounds, so this crystal's energy above the hull may be too high."], "caution": "The crystal's structure or ground state is in some doubt; see the notes after the results.", "values": {"filled_shells": {"Mn 3d": {"electrons_per_atom": 5.5, "centre_eV": -3.13, "lower_mark_eV": -6.2, "upper_mark_eV": -1.0}, "Fe 3d": {"electrons_per_atom": 6.6, "centre_eV": -2.84, "lower_mark_eV": -4.3, "upper_mark_eV": -0.6}, "Zn 3d": {"electrons_per_atom": 10.0, "centre_eV": -7.6, "lower_mark_eV": -8.0, "upper_mark_eV": -7.2}, "N 2p": {"electrons_per_atom": 4.3, "centre_eV": -5.91, "lower_mark_eV": -7.9, "upper_mark_eV": -2.1}}, "states_at_the_fermi_level_per_eV_per_atom": 0.42, "mean_states_per_eV_per_atom_in_ranges_from_the_fermi_level": {"−1.5 to 0 eV": 0.55, "−0.3 to 0 eV": 0.44, "0 to 0.3 eV": 0.51, "0 to 1.5 eV": 0.56}, "shares_at_the_fermi_level_percent": {"Mn 3d": 51, "Fe 3d": 23, "N 2p": 7, "the rest": 18}, "states_at_the_fermi_level_per_eV_per_atom_of_its_element": {"Mn 3d": 0.43, "Fe 3d": 0.77, "Zn 3d": 0.009, "N 2p": 0.12}}, "structure": {"cell": {"a": 2.84, "c": 13.019}, "sites": [["Mn", "2g", 0, 0, 0.3356], ["Mn", "2h", "1/3", "2/3", 0.1567], ["Fe", "1a", 0, 0, 0], ["Zn", "1d", "1/3", "2/3", 0.5], ["N", "2i", "2/3", "1/3", 0.2457]], "relaxed_in": "r²SCAN", "starting_structure": "a calculated one from the Open Quantum Materials Database"}, "ground_state": {"method": "r²SCAN", "program": "our DFT code", "energy_above_hull_meV_per_atom": 118, "magnetic_order": "antiferromagnetic"}, "notes_on_the_results": {"notes": ["Within 1.5 eV of the Fermi level the density of states, per eV and atom and averaged over about 0.1 eV, is highest (0.77) at the upper end of that range. Within 1.5 eV of the Fermi level it is lowest (0.34) at −0.10 eV.", "The remaining notes are on the crystal's structure and ground state.", "In its magnetic order, a distortion shifts atoms by up to 0.06 Å, which is averaged out in the structure that is given."]}, "run_times": {"this_property": ["Our DFT code, r²SCAN single point with density of states (16 atoms, 252 k-points, 1,495-point k-mesh for the density of states, spin-polarised): 2.2 min on 16 vCPUs (Intel Xeon)."]}}